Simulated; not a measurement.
{"formula": "Tl2Fe2O7", "space_group": "R-3m", "property": "Bader charges", "method": {"name": "r²SCAN+U (U = 2.5 eV on Fe), with Bader's analysis of the density", "program": "our DFT code", "known_error": "In our tests on over 100 crystals, our DFT code's and VASP's mean charges of an element differed by 0.01 e in the median, and by about 0.3 e at most, in perchlorates, where our DFT code's match a calculation with all the electrons."}, "notes": ["Sites are numbered by element in the order of the structure's list, and are given only where an element's atoms differ by 0.05 e or more.", "A Bader charge is not an oxidation state: in a salt it's usually smaller, and in an alloy it also counts how the atoms share the space.", "Our own script averages the atoms' charges, and gives any maximum of the density on a bond between two like atoms of a non-metal or metalloid to those atoms.", "Electrons between the atoms, as in an electride, count as an atom's unless the density has a maximum there.", "The values leave out spin–orbit coupling.", "The remaining notes are on the crystal's structure and ground state.", "r²SCAN+U can choose the wrong magnetic order, or give one to a crystal that really has none."], "caution": "The crystal's structure or ground state is in some doubt; see the notes after the results.", "structure": {"cell": {"a": 7.06, "c": 17.52}, "sites": [["Tl", "3a", 0, 0, 0], ["Tl", "9d", 0.5, 0, 0.5], ["Fe", "3b", 0, 0, 0.5], ["Fe", "9e", 0.5, 0, 0], ["O", "6c", 0, 0, 0.1225], ["O", "18h", 0.1338, 0.8662, 0.6867], ["O", "18h", 0.1412, 0.8588, 0.4427]], "relaxed_in": "r²SCAN+U (U = 2.5 eV on Fe)", "starting_structure": "a guess, made by putting other elements into another crystal's structure, and relaxing or resizing it with learned potentials"}, "values": {"mean_charges_e": {"Tl": 1.69, "Fe": 2.0, "O": -1.06}, "charges_of_unlike_sites_e": {"O1": -1.02, "O2": -1.04, "O3": -1.08}, "mean_basin_volumes_Å3": {"Tl": 15.0, "Fe": 7.0, "O": 11.8}}, "ground_state": {"method": "r²SCAN+U", "program": "our DFT code", "energy_above_hull_meV_per_atom": 100, "magnetic_order": "ferromagnetic", "kind_of_order_is_decided_in_this_method": false}, "notes_on_the_results": {"notes": ["The remaining notes are on the crystal's structure and ground state.", "The crystal's relaxation began in space group Fd-3m with 22 atoms in the primitive cell, and didn't keep that symmetry.", "The magnetic order is undecided, since the lowest states are too close to rank with confidence.", "The crystal comes out as a metal with its U, which suits insulators: a U favours moments, and an order of charges or orbitals that would open a gap can be missed."]}, "run_times": {"this_property": ["Our DFT code, r²SCAN+U single point with Bader charges (44 atoms, 256 k-points, spin-polarised): 69 s on 16 vCPUs (AMD EPYC)."]}}